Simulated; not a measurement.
{"formula": "La4Bi2S9", "space_group": "Pnma", "property": "surface energy and band edges", "of": {"face": "(1 0 0)", "termination": "half a plane of S, with S at 1.09 Å, La at 1.41 Å, BiS at 1.69 Å, Bi at 1.83 Å, S at 3.15 Å, S at 3.78 Å, S at 4.10 Å, S at 4.45 Å, La at 5.07 Å, La at 5.27 Å, La at 5.44 Å, S at 6.55 Å, S at 6.91 Å, S at 7.25 Å, S at 7.61 Å, La at 8.72 Å, La at 8.89 Å, La at 9.09 Å, S at 9.71 Å, S at 10.06 Å, S at 10.38 Å, S at 11.01 Å, Bi at 12.33 Å, BiS at 12.47 Å, La at 12.75 Å, S at 13.06 Å, 2 S at 14.20 Å and S at 15.33 Å beneath it as cut"}, "method": {"name": "r²SCAN+rVV10 on a slab, with HSE06 for the band edges that are marked so", "program": "dft", "known_error": "In our tests on ten faces, ionisation energies were on average 0.4 eV off in HSE06 and 0.8 in r²SCAN, and up to 1.1 and 1.7 too low (MgO), and seven faces' affinities 0.3 and 0.4 eV off on average, and up to 0.9 and 1.2; the surface energy is untested."}, "notes": ["The band edges are the crystal's own, and leave out the face's states in the gap.", "The cut leaves half of one plane on each side, and a face that ends in a whole plane can have very different values.", "The cut breaks 11.5 Bi–S (2.86 to 2.87 Å) and 3.8 La–S (3.22 Å) bonds per nm², for the two new faces together.", "The slab is bare and stoichiometric. A learned potential (PET-OMat) chose its cut and starting positions, from which r²SCAN+rVV10 relaxed it, with its middle held. A reconstruction may have been missed."], "caution": "The crystal's structure or ground state is in some doubt; see the notes after the results.", "values": {"surface_energy_J_per_m2": 0.66, "ionisation_energy_eV": 5.81, "electron_affinity_eV": 4.55, "ionisation_energy_hse06_eV": 6.09, "electron_affinity_hse06_eV": 4.39, "gap_at_face_eV": 1.12, "empty_surface_states_below_conduction_bottom_eV": 0.14, "tensile_surface_stress_averaged_over_directions_N_per_m": -0.1, "outer_atoms_move_out_from_slab_middle_A": {"S": -0.09}}, "structure": {"cell": {"a": 28.467, "b": 4.025, "c": 12.907}, "sites": [["La", "4c", 0.0509, 0.25, 0.2444], ["La", "4c", 0.1866, 0.25, 0.1124], ["La", "4c", 0.3075, 0.25, 0.9319], ["La", "4c", 0.3206, 0.25, 0.2674], ["Bi", "4c", 0.0606, 0.25, 0.5742], ["Bi", "4c", 0.4344, 0.25, 0.4445], ["S", "4c", 0.1341, 0.25, 0.9013], ["S", "4c", 0.1453, 0.25, 0.322], ["S", "4c", 0.1574, 0.25, 0.598], ["S", "4c", 0.2558, 0.25, 0.7358], ["S", "4c", 0.2687, 0.25, 0.469], ["S", "4c", 0.3881, 0.25, 0.6286], ["S", "4c", 0.4396, 0.25, 0.2115], ["S", "4c", 0.4602, 0.25, 0.9049], ["S", "4c", 0.4987, 0.25, 0.6119]], "relaxed_in": "r²SCAN+rVV10", "starting_structure": "a calculated one from the Materials Project", "slab": {"atoms": 120, "thickness_A": 56.9, "surface_cell": {"a": 4.03, "b": 12.91, "gamma": 90.0}}}, "ground_state": {"method": "r²SCAN+rVV10", "program": "dft", "energy_above_hull_meV_per_atom": 13, "magnetic_order": "none"}, "notes_on_the_results": {"notes": ["The values leave out spin–orbit coupling, which takes the crystal's gap from 1.26 to 1.23 eV, and can move both band edges.", "The remaining notes are on the crystal's structure and ground state.", "Spin–orbit coupling narrows the gap in r²SCAN+rVV10 little, if at all. In our tests on such compounds of Pb, Bi or Po, that gap was typically 20 to 30% narrower than HSE06's, which may itself be too wide."]}, "run_times": {"this_property": ["The learned potential PET-OMat, first guess at the structure, which DFT may not use (60 atoms): 9 s on 4 vCPUs (Intel Xeon).", "The learned potential PET-OMat, screening and relaxations of candidate slabs, 4 runs: from 2.2 min (at most 128 atoms, 1 face) to 18 min (at most 128 atoms, 8 faces) on 16 vCPUs (AMD EPYC), summing to 34 min.", "r²SCAN+rVV10 relaxation in a fixed cell, 6 runs (cell with vacuum): from 56 s (60 atoms, 8 k-points, 6 steps) to 5.2 min (180 atoms, 4 k-points, 7 steps) on 16 vCPUs, summing to 15 min.", "r²SCAN+rVV10 single point, 13 runs: from 14 s (60 atoms, 3 k-points, cell with vacuum) to 3.8 min (180 atoms, 7 k-points, cell with vacuum) on 16 vCPUs, summing to 12 min.", "r²SCAN+rVV10 single point with band energies, 5 runs: from 16 s (60 atoms, 10 k-points, bands at 1 k-point) to 8.0 min (180 atoms, 7 k-points, bands at 15 k-points, cell with vacuum) on 16 vCPUs (AMD EPYC), summing to 15 min.", "HSE06 single point (60 atoms, 6 k-points): 83 s on 32 vCPUs (AMD EPYC).", "HSE06 single point, 3 runs (cell with vacuum): from 61 s (60 atoms, 3 k-points) to 15 min (120 atoms, 4 k-points) on 16 vCPUs (AMD EPYC), summing to 19 min.", "Together these used 26 vCPU-hours.", "These runs were for 3 cuts of its faces together."]}}